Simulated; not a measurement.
{"formula": "C16H12Cl2OS", "space_group": "P2_1", "property": "spin–orbit splittings at the band edges", "method": {"name": "r²SCAN with spin–orbit coupling", "program": "dft", "known_error": "In our tests on 11 semiconductors with no atom heavier than tellurium, r²SCAN's split-off energies were typically 5% under the measured ones (in Carrier and Wei, arXiv:cond-mat/0403409), while its gaps are usually too narrow, and its spin splittings have had only one test against measurement (Sakano et al., arXiv:1205.3005)."}, "notes": ["The bands, and so the gap, were made self-consistent with spin–orbit coupling, with no atom moved.", "Coordinates of k are in the reciprocal axes of the conventional cell."], "caution": "The crystal's structure or ground state is in some doubt; see the notes after the results.", "structure": {"cell": {"a": 12.859, "b": 3.798, "c": 13.993, "beta": 97.34}, "sites": [["C", "2a", 0.0055, 0, 0.2979], ["C", "2a", 0.0468, 0.0316, 0.3937], ["C", "2a", 0.0648, 0.8349, 0.2337], ["C", "2a", 0.1117, 0.4099, 0.9015], ["C", "2a", 0.1461, 0.8991, 0.4296], ["C", "2a", 0.1655, 0.7065, 0.268], ["C", "2a", 0.1815, 0.9323, 0.5308], ["C", "2a", 0.2051, 0.7363, 0.3637], ["C", "2a", 0.2678, 0.7879, 0.5815], ["C", "2a", 0.2886, 0.8454, 0.6849], ["C", "2a", 0.3845, 0.5797, 0.8306], ["C", "2a", 0.39, 0.7213, 0.7392], ["C", "2a", 0.4203, 0.1439, 0.2321], ["C", "2a", 0.4303, 0.001, 0.1425], ["C", "2a", 0.4723, 0.4648, 0.8895], ["C", "2a", 0.4894, 0.7502, 0.7095], ["H", "2a", 0.0011, 0.1623, 0.4432], ["H", "2a", 0.0716, 0.6065, 0.7259], ["H", "2a", 0.1177, 0.6933, 0.8912], ["H", "2a", 0.1323, 0.0903, 0.5721], ["H", "2a", 0.1426, 0.3422, 0.9754], ["H", "2a", 0.1542, 0.2673, 0.8511], ["H", "2a", 0.2109, 0.578, 0.2178], ["H", "2a", 0.2824, 0.6322, 0.3883], ["H", "2a", 0.3217, 0.6253, 0.5475], ["H", "2a", 0.308, 0.5594, 0.8544], ["H", "2a", 0.3441, 0.1716, 0.2564], ["H", "2a", 0.4655, 0.3503, 0.9592], ["O", "2a", 0.2244, -0.0174, 0.7317], ["S", "2a", 0.0231, 0.7727, 0.1116], ["Cl", "2a", 0.3183, 0.8725, 0.0681], ["Cl", "2a", 0.493, 0.4422, 0.4]], "relaxed_in": "r²SCAN+rVV10", "starting_structure": "a measured one from the Crystallography Open Database"}, "values": {"r²SCAN_gap_without_the_coupling_eV": 1.59, "r²SCAN_gap_with_the_coupling_eV": 1.59, "valence_top_at": "zone-boundary point k = (0.5, 0, −0.5)", "conduction_bottom_at": "zone-boundary point k = (0, 0.5, 0.5)", "valence_spin_splitting_meV": 0, "valence_spin_splitting_coefficient_α_eV_Å": "under 0.05", "conduction_spin_splitting_meV": 0}, "ground_state": {"method": "r²SCAN+rVV10", "program": "dft", "energy_above_hull_meV_per_atom": 204, "magnetic_order": "none"}, "notes_on_the_results": {"notes": ["Without the coupling, neither edge is a threefold level that lies clear of the other bands, so no split-off energy is given.", "Spins at the valence edge: the band's two branches lie within 1 meV of each other. Near the zone-boundary point k = (0.5, 0, −0.5) they have no splitting that is linear in k, or one with a coefficient under 0.05 eV Å.", "Spins at the conduction edge: the band's two branches lie within 1 meV of each other. At the zone-boundary point k = (0, 0.5, 0.5) the level is fourfold, or nearly, so no one linear coefficient describes it.", "The remaining notes are on the crystal's structure and ground state.", "In our tests on crystals of molecules, so narrow a gap in r²SCAN+rVV10 was typically 25 to 40% narrower than HSE06's, which may itself be too narrow."]}, "run_times": {"this_property": ["r²SCAN single point, 2 runs (64 atoms): 8 s (18 k-points) and 44 s (60 k-points) on 16 vCPUs.", "r²SCAN single point with band energies, 3 runs (64 atoms, 18 k-points): from 31 s (bands at 55 k-points) to 91 s (bands at 56 k-points) on 16 vCPUs (Intel Xeon), summing to 2.8 min.", "r²SCAN+SOC single point with band energies (64 atoms, 18 k-points, with a search for the band edges over many further k-points): 97 s on 16 vCPUs (AMD EPYC).", "Together these used 85 vCPU-minutes."]}}